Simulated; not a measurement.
{"material": "amorphous Er₀.₅Si₀.₅O₁.₂₇N₀.₃₂ on monolayer MoS₂", "family": "amorphous insulators on monolayer channels", "design": {"channel": "MoS2", "host": "Er", "guest": "Si", "share": 0.5, "nitrogen": 0.2}, "what": "one cell of amorphous Er₀.₅Si₀.₅O₁.₂₇N₀.₃₂", "formula": "Er21N13O54Si21", "method": "Quenched from the melt with the learned potential PET-MAD, which also gave the vibrations, and relaxed with its cell in r²SCAN (our DFT code). The gap with vibrations is from one snapshot, so its difference from the gap at rest is noisy. A gap is at Γ. It passes over one filled level for every 20 anions, and up to as many empty ones that are spread over fewer than ten atoms. The optical permittivity is from r²SCAN in VASP.", "check_against_measurements": {"summary": "This method failed its check, against 20 barriers for holes by photoemission on MoS₂ and WS₂ of one or more layers. A change of insulator was 1.31 eV off (root mean square), where 0.5 was allowed and predicting no change gives 1.28. The values were 1.0 eV off, and the worst, one each of TiO₂ and ZnO, 2.5 eV. Three changes of channel on silica were 0.95 eV off, against 0.57. Six conduction edges by internal photoemission were from 0.4 eV too low to 1.4 eV too high. These figures are from before hydrogen was tethered to the anions in the melt. The channel's gap, which the barrier for electrons subtracts, is unchecked, as are the density, the permittivity and the bonds.", "properties": {}}, "known_limit": "Where our DFT code holds a lanthanide's 4f shell in the core, it uses pslibrary's PAW files with an added f projector. That projector was set by agreement with VASP, so a repeat in VASP isn't wholly independent.", "caveats": ["The learned potential treated Er as Y. DFT has Er with its 4f shell in the core, so the edges leave out any 4f levels.", "By our own rule, a cell is partly crystallised if its cations' strongest Bragg peak is over half a perfect crystal's. Glassy ones have 0.15 to 0.4 of it, and some lie between.", "The hybrid's gaps of these glasses can miss those of real films by about 2 eV either way. Silica's is 9.9 eV against a measured 8.9 (Afanas'ev and Stesmans, 2000)."], "quench_ps": 13.8, "partly_crystallised": false, "density_g_cm3": 5.553, "optical_permittivity_zz": 3.213, "gap_ev": {"r2scan": 3.683, "hse06": 4.53, "dielectric_dependent_pbe0": 5.76, "dielectric_dependent_pbe0_with_vibrations": 5.584}, "cations": {"Er": {"anions_around": 6.381, "median_bond_angstrom": 2.297}, "Si": {"anions_around": 4.0, "median_bond_angstrom": 1.654}}, "largest_force_left_ev_angstrom": 0.039, "structure_from_learned_potential": {"lattice_angstrom": [[11.657, 0.0, 0.0], [0.0, 11.657, 0.0], [0.0, 0.0, 11.657]], "sites_fractional": [["Er", 0.3428, 0.3669, 0.9838], ["N", 0.7309, 0.6324, 0.6738], ["N", 0.2914, 0.4292, 0.4323], ["Er", 0.4583, 0.0133, 0.0489], ["O", 0.5725, 0.9626, 0.5102], ["N", 0.5043, 0.4275, 0.0546], ["O", 0.8707, 0.9127, 0.6358], ["O", 0.4748, 0.8617, 0.1968], ["O", 0.5918, 0.1253, 0.2921], ["O", 0.6234, 0.8754, 0.9949], ["Si", 0.9256, 0.5922, 0.2114], ["O", 0.1448, 0.9322, 0.6392], ["O", 0.9235, 0.7064, 0.5786], ["N", 0.309, 0.8767, 0.0457], ["O", 0.1273, 0.4999, 0.6074], ["Er", 0.635, 0.3289, 0.9549], ["Si", 0.4491, 0.1626, 0.3014], ["O", 0.84, 0.1295, 0.5368], ["Er", 0.9058, 0.5196, 0.6693], ["Si", 0.56, 0.5854, 0.3192], ["O", 0.0338, 0.9049, 0.8317], ["Er", 0.4199, 0.3145, 0.5322], ["Er", 0.1138, 0.7206, 0.62], ["Si", 0.9811, 0.9127, 0.9622], ["Si", 0.4749, 0.4381, 0.7785], ["O", 0.0698, 0.4583, 0.3934], ["O", 0.8424, 0.395, 0.0211], ["O", 0.4682, 0.4471, 0.6422], ["Si", 0.3711, 0.7843, 0.1426], ["Si", 0.1755, 0.5078, 0.4713], ["O", 0.7495, 0.6488, 0.8921], ["O", 0.2849, 0.2302, 0.6411], ["O", 0.366, 0.0061, 0.6194], ["Er", 0.5944, 0.886, 0.3383], ["Er", 0.3647, 0.6966, 0.879], ["O", 0.8558, 0.6741, 0.3043], ["Si", 0.9366, 0.4201, 0.3869], ["O", 0.8669, 0.4861, 0.4868], ["N", 0.9713, 0.3967, 0.8011], ["O", 0.0538, 0.2103, 0.5837], ["Si", 0.4672, 0.0519, 0.5367], ["Er", 0.9363, 0.2488, 0.9274], ["O", 0.7898, 0.0694, 0.1845], ["O", 0.8611, 0.8444, 0.9597], ["Er", 0.7178, 0.0286, 0.6211], ["Er", 0.2232, 0.5701, 0.1556], ["Si", 0.164, 0.9128, 0.7733], ["Si", 0.6486, 0.6298, 0.7927], ["O", 0.9482, 0.8784, 0.2506], ["Er", 0.415, 0.1321, 0.7714], ["N", 0.4926, 0.9873, 0.8572], ["O", 0.5721, 0.7089, 0.3845], ["Si", 0.8351, 0.8173, 0.2973], ["Si", 0.6842, 0.1585, 0.1892], ["Er", 0.2077, 0.0838, 0.5358], ["O", 0.5376, 0.1519, 0.6119], ["Er", 0.9854, 0.0689, 0.2149], ["O", 0.5976, 0.5001, 0.8233], ["O", 0.3929, 0.1268, 0.1841], ["O", 0.7046, 0.9217, 0.7911], ["O", 0.1576, 0.065, 0.0477], ["O", 0.3665, 0.5104, 0.8386], ["N", 0.4786, 0.3075, 0.8408], ["O", 0.1292, 0.2237, 0.8797], ["O", 0.4486, 0.3044, 0.3268], ["N", 0.4033, 0.6579, 0.0677], ["O", 0.0341, 0.0932, 0.4002], ["N", 0.5455, 0.7367, 0.8168], ["O", 0.6161, 0.1422, 0.0659], ["O", 0.0588, 0.6308, 0.224], ["O", 0.223, 0.7863, 0.7819], ["Si", 0.3579, 0.4124, 0.303], ["N", 0.4329, 0.5343, 0.2665], ["O", 0.6091, 0.6089, 0.1799], ["Si", 0.4873, 0.5485, 0.1244], ["Si", 0.9054, 0.8384, 0.5238], ["O", 0.9541, 0.2459, 0.1342], ["O", 0.994, 0.6501, 0.7824], ["O", 0.28, 0.3932, 0.1878], ["Si", 0.9582, 0.176, 0.485], ["O", 0.1795, 0.6496, 0.4577], ["O", 0.8857, 0.6248, 0.0843], ["O", 0.2742, 0.7418, 0.2345], ["O", 0.0354, 0.848, 0.4751], ["O", 0.9426, 0.0438, 0.9923], ["O", 0.7668, 0.1897, 0.8863], ["O", 0.077, 0.8591, 0.0465], ["Er", 0.1283, 0.3301, 0.7072], ["Er", 0.1126, 0.7901, 0.3171], ["O", 0.6357, 0.5025, 0.3952], ["N", 0.8972, 0.4528, 0.2472], ["Si", 0.8583, 0.3465, 0.1527], ["N", 0.3939, 0.1101, 0.4254], ["Er", 0.7486, 0.0265, 0.9718], ["O", 0.3347, 0.1669, 0.9556], ["Er", 0.7358, 0.635, 0.4827], ["Er", 0.9882, 0.5388, 0.936], ["Si", 0.207, 0.1222, 0.9316], ["Er", 0.7198, 0.7221, 0.0599], ["N", 0.791, 0.8439, 0.433], ["O", 0.1634, 0.5119, 0.994], ["O", 0.2263, 0.0238, 0.8317], ["O", 0.7326, 0.2904, 0.1889], ["Er", 0.8486, 0.7768, 0.7704], ["O", 0.1589, 0.9551, 0.2304], ["O", 0.9237, 0.2837, 0.4011], ["Si", 0.1878, 0.9337, 0.0965], ["Si", 0.5814, 0.876, 0.8541], ["O", 0.7277, 0.8364, 0.2126]]}, "structure_after_r2scan": {"lattice_angstrom": [[11.646, 0.175, 0.072], [0.175, 11.279, -0.035], [0.072, -0.035, 11.724]], "sites_fractional": [["Er", 0.3515, 0.3717, 0.978], ["N", 0.7365, 0.6353, 0.6755], ["N", 0.2914, 0.4305, 0.4332], ["Er", 0.4583, 0.0137, 0.0482], ["O", 0.5698, 0.9509, 0.5094], ["N", 0.5088, 0.4201, 0.0544], ["O", 0.8723, 0.917, 0.6392], ["O", 0.4739, 0.8592, 0.1961], ["O", 0.5886, 0.115, 0.289], ["O", 0.627, 0.8854, 0.9957], ["Si", 0.9263, 0.5965, 0.214], ["O", 0.144, 0.9334, 0.6406], ["O", 0.9229, 0.7068, 0.5746], ["N", 0.3107, 0.8761, 0.0454], ["O", 0.1209, 0.4981, 0.6062], ["Er", 0.6377, 0.3266, 0.9477], ["Si", 0.4445, 0.1568, 0.3022], ["O", 0.8356, 0.1313, 0.5368], ["Er", 0.9077, 0.5207, 0.6663], ["Si", 0.5744, 0.5837, 0.3168], ["O", 0.0374, 0.9058, 0.832], ["Er", 0.4124, 0.3111, 0.533], ["Er", 0.1106, 0.7218, 0.6204], ["Si", 0.9837, 0.9107, 0.9615], ["Si", 0.4805, 0.4359, 0.7752], ["O", 0.069, 0.4519, 0.3925], ["O", 0.831, 0.3974, 0.0239], ["O", 0.4715, 0.442, 0.6399], ["Si", 0.3699, 0.7819, 0.1446], ["Si", 0.17, 0.5063, 0.4704], ["O", 0.763, 0.6371, 0.8933], ["O", 0.2791, 0.2306, 0.6396], ["O", 0.3614, 0.9998, 0.6205], ["Er", 0.5905, 0.8899, 0.333], ["Er", 0.3732, 0.7086, 0.8833], ["O", 0.8595, 0.6783, 0.3137], ["Si", 0.9353, 0.4179, 0.3849], ["O", 0.8679, 0.4844, 0.489], ["N", 0.9638, 0.3993, 0.803], ["O", 0.0483, 0.2127, 0.5844], ["Si", 0.4628, 0.0428, 0.5378], ["Er", 0.9346, 0.2523, 0.9309], ["O", 0.791, 0.0678, 0.1801], ["O", 0.8632, 0.8431, 0.9556], ["Er", 0.7145, 0.0227, 0.6104], ["Er", 0.2152, 0.5728, 0.1428], ["Si", 0.167, 0.9125, 0.7729], ["Si", 0.6595, 0.6225, 0.7968], ["O", 0.9476, 0.8832, 0.253], ["Er", 0.4094, 0.1279, 0.7701], ["N", 0.477, 0.9779, 0.8594], ["O", 0.5815, 0.7113, 0.3833], ["Si", 0.8338, 0.8248, 0.3005], ["Si", 0.6815, 0.1582, 0.1892], ["Er", 0.2042, 0.0815, 0.5366], ["O", 0.5307, 0.1458, 0.6125], ["Er", 0.9851, 0.0739, 0.2208], ["O", 0.6082, 0.4883, 0.8177], ["O", 0.3879, 0.1243, 0.1856], ["O", 0.7, 0.9271, 0.7879], ["O", 0.155, 0.0689, 0.0462], ["O", 0.3779, 0.519, 0.84], ["N", 0.4797, 0.3023, 0.8391], ["O", 0.1249, 0.2284, 0.8787], ["O", 0.4479, 0.3008, 0.3307], ["N", 0.402, 0.6521, 0.0686], ["O", 0.0374, 0.0863, 0.405], ["N", 0.5566, 0.7309, 0.8313], ["O", 0.6156, 0.1444, 0.0659], ["O", 0.0592, 0.6329, 0.2265], ["O", 0.2284, 0.7819, 0.779], ["Si", 0.3606, 0.4181, 0.3053], ["N", 0.4472, 0.5325, 0.2718], ["O", 0.6149, 0.6078, 0.1745], ["Si", 0.4913, 0.5437, 0.1276], ["Si", 0.9066, 0.8441, 0.5236], ["O", 0.9505, 0.2459, 0.1321], ["O", 0.9937, 0.6545, 0.7763], ["O", 0.2857, 0.4038, 0.1885], ["Si", 0.9557, 0.1733, 0.4863], ["O", 0.1722, 0.6518, 0.4578], ["O", 0.8849, 0.6329, 0.0893], ["O", 0.2709, 0.7409, 0.2342], ["O", 0.037, 0.8524, 0.4775], ["O", 0.9436, 0.0455, 0.9943], ["O", 0.7707, 0.1893, 0.889], ["O", 0.0796, 0.8538, 0.0452], ["Er", 0.1201, 0.3285, 0.7095], ["Er", 0.1108, 0.7925, 0.3191], ["O", 0.6566, 0.5017, 0.3903], ["N", 0.8956, 0.4549, 0.2479], ["Si", 0.8512, 0.349, 0.1544], ["N", 0.3908, 0.1011, 0.4254], ["Er", 0.7552, 0.0281, 0.9781], ["O", 0.3326, 0.1713, 0.9558], ["Er", 0.74, 0.6386, 0.4842], ["Er", 0.9768, 0.5465, 0.9296], ["Si", 0.2059, 0.1264, 0.9319], ["Er", 0.719, 0.7231, 0.0564], ["N", 0.7908, 0.8588, 0.436], ["O", 0.1511, 0.5146, 0.9889], ["O", 0.2283, 0.0256, 0.831], ["O", 0.7287, 0.2925, 0.1987], ["Er", 0.8468, 0.7805, 0.7678], ["O", 0.1542, 0.9578, 0.2279], ["O", 0.9219, 0.2767, 0.3931], ["Si", 0.1864, 0.9342, 0.0953], ["Si", 0.5831, 0.8781, 0.8561], ["O", 0.7278, 0.836, 0.2136]]}, "run_times": ["r²SCAN and HSE06 on the channel in our DFT code, 2 runs (3 to 12 atoms): 8 to 30 s each on 16 vCPUs (AMD EPYC, Intel Xeon).", "melt, quench and vibrations of the glass with PET-MAD, 6 runs (109 atoms): 1,514 to 2,383 s each on 4 vCPUs (AMD EPYC).", "r²SCAN relaxation of the glass in our DFT code, 6 runs (109 atoms): 130 to 353 s each on 16 vCPUs (AMD EPYC).", "levels of the glass in our DFT code, once with HSE06 and twice with dielectric-dependent PBE0, 6 runs (109 atoms): 195 to 494 s each on 16 vCPUs (AMD EPYC).", "melt and quench of the film with PET-MAD, 16 runs (131 atoms): 1,074 to 2,327 s each on 4 vCPUs (AMD EPYC, Intel Xeon).", "relaxation of the sheet on the film with PET-MAD and D3, 16 runs (167 atoms): 267 to 628 s each on 4 vCPUs (AMD EPYC, Intel Xeon).", "r²SCAN+rVV10 relaxation of the stack in our DFT code, 16 runs (167 atoms): 68 to 155 s each on 16 vCPUs (AMD EPYC, Intel Xeon)."]}